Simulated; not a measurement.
{"formula": "SnGeO4", "space_group": "I4_1md", "property": "piezoelectric response", "method": {"name": "r²SCAN, from the Berry phases and stresses of strained cells, the Born charges and the vibrations at Γ, at 0 K", "program": "dft", "known_error": "In our tests of r²SCAN on three crystals like wurtzite, d₃₃ was 2 to 20% from the measured one, and a soft crystal's coefficients, or those whose electrons' and atoms' parts largely cancel, can be much further off."}, "notes": ["The coefficients are the independent ones of one domain, in Voigt's notation, with x along a and y in the plane of a and b. e is for a held strain, and d for a free crystal.", "The values leave out spin–orbit coupling.", "The remaining notes are on the crystal's structure and ground state.", "The gap of an oxide of Zn, Cd, In or tetravalent Sn in r²SCAN is often half the real one."], "values": {"largest_longitudinal_e_C_per_m2": 0.12, "largest_longitudinal_d_pC_per_N": 0.5, "largest_shear_d_pC_per_N": 1.1, "size_of_hydrostatic_d_pC_per_N": 0.3, "largest_longitudinal_g_mV_m_per_N": 5.0, "largest_thickness_coupling_k2_percent": 0.0, "largest_shear_thickness_coupling_k2_percent": 0.1, "largest_clamped_film_e31f_C_per_m2": 0.19, "largest_harvesting_figure_GPa": 0.2, "e_C_per_m2": {"e15": 0.13, "e31": 0.1, "e33": -0.1}, "d_pC_per_N": {"d15": 1.1, "d31": 0.4, "d33": -0.4}, "elastic_constants_GPa": {"C11": 434, "C12": 6.0, "C13": 160, "C33": 514, "C44": 116, "C66": 39.0}}, "structure": {"cell": {"a": 6.506, "c": 6.074}, "sites": [["Sn", "4a", 0, 0, 0], ["Ge", "4a", 0, 0, 0.497], ["O", "8b", 0, 0.1902, 0.2671], ["O", "8b", 0, 0.1944, 0.7327]], "relaxed_in": "r²SCAN", "starting_structure": "a calculated one from the Alexandria database"}, "ground_state": {"method": "r²SCAN", "program": "dft", "energy_above_hull_meV_per_atom": 50, "magnetic_order": "none"}, "notes_on_the_results": {"notes": ["The longitudinal e is largest in size along any direction 59° from c, at +0.12 C/m². Of that, 0.00 comes from the electrons with the atoms held, and +0.12 from the atoms' shifts, to which the vibration at 466 cm⁻¹ (76% O and 21% Ge, by kinetic energy) gives +0.08.", "A plate's most nearly longitudinal thickness vibration has a coupling k² of under 0.1%, however the plate is cut. A shear thickness vibration's k² is up to 0.1%, with the normal along (x, y, z) = (0.37, 0.37, 0.85). Its motion is along (x, y, z) = (0.65, 0.65, −0.38), with an e of 0.11 C/m² in size and a stiffness at zero field of 105 GPa. The static permittivity along that normal is 12.2.", "In a film that its substrate holds in the plane, the transverse coefficient e₃₁,f, which is the charge on its faces for a stretch in the plane, is up to 0.19 C/m² in size, with the film's normal along (x, y, z) = (0.63, 0.63, 0.45). With that normal, e₃₁,f is −0.19 C/m² for a stretch along (x, y, z) = (−0.32, −0.32, 0.89), against −0.02 for one across that. Of the −0.19, −0.01 comes from the electrons with the atoms held, and −0.18 from the atoms' shifts, to which the vibration at 131 cm⁻¹ (52% Sn, 27% Ge and 21% O, by kinetic energy) gives −0.11. The harvesting figure e₃₁,f²/ε is up to 0.2 GPa, with the normal along (x, y, z) = (0.63, 0.63, 0.46), where the film's relative permittivity is 16.2.", "In size, the largest longitudinal d is 0.5 pC/N, along any direction 59° from c. The largest voltage coefficient g of a plate with electrodes on its faces, which is d over the free crystal's permittivity, both along its normal, is 5.0 mV m/N, along c. The largest shear coefficient of any cut is 1.1 pC/N in size, with the field along any direction normal to c, and the shear in a plane that contains the field. The hydrostatic coefficient, which is the polarisation that an equal pressure on all sides gives, is 0.3 pC/N in size. For a field along the polar axis, in whichever sense gives the larger result, the least of the three principal strain coefficients is −0.4 pC/N. That is no further from zero than its error of 0.8 pC/N, so its sign isn't settled."]}, "run_times": {"this_property": ["r²SCAN DFPT Γ-point phonons, permittivity and Born charges with their ground state (12 atoms, 5×5×5 k-mesh, further k-points of its own for the field's response): 35 s on 16 vCPUs (AMD EPYC).", "r²SCAN single point with Berry-phase polarisation, 5 runs (12 atoms, 6×6×6 k-mesh): 24 to 45 s each on 4 vCPUs (AMD EPYC), summing to 2.8 min.", "Together these used 20 vCPU-minutes."]}}